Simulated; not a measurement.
{"formula": "Zn2GaAsO6", "space_group": "C2/c", "property": "elastic stiffness", "method": {"name": "r²SCAN, from the stresses under strains of about 1% with the atoms relaxed, at 0 K", "program": "dft", "known_error": "In our tests of r²SCAN on semiconductors and insulators without moments, the bulk modulus was typically 6% from the measured one (167 crystals), and the shear modulus 4%, mostly too high (57)."}, "notes": ["The constants are the independent ones, in Voigt's notation, with x along a and y in the plane of a and b.", "The first three moduli are a polycrystal's, as Hill's means of Reuss's and Voigt's bounds, and they give the sound speeds and the Debye temperature. The hydrostatic bulk modulus is a single crystal's, in the limit of zero pressure. The minimum conductivity is Cahill's estimate of what vibrations alone would carry in the same solid fully disordered, at high temperature, and isn't the crystal's.", "An elastically stable crystal can still have unstable vibrations.", "The remaining notes are on the crystal's structure and ground state.", "The gap in r²SCAN is typically 20 to 30% too narrow, by our tests."], "structure": {"cell": {"a": 9.515, "b": 8.683, "c": 5.108, "beta": 97.12}, "sites": [["Zn", "8f", 0.1846, 0.0968, 0.293], ["Ga", "4e", 0, 0.4123, 0.25], ["As", "4e", 0, 0.7642, 0.25], ["O", "8f", 0.102, 0.2611, 0.0728], ["O", "8f", 0.1066, 0.4097, 0.6214], ["O", "8f", 0.123, 0.1034, 0.6436]], "relaxed_in": "r²SCAN", "starting_structure": "a calculated one from the Alexandria database"}, "values": {"bulk_modulus_GPa": 176, "shear_modulus_GPa": 64.4, "young_modulus_GPa": 172, "poisson_ratio": 0.34, "elastically_stable": true, "elastic_constants_GPa": {"C11": 246, "C12": 111, "C13": 112, "C22": 323, "C23": 136, "C33": 317, "C44": 104, "C55": 54.2, "C66": 31.1, "C15": 7.6, "C25": 25.2, "C35": -28.0, "C46": 8.5}, "density_g_per_cm3": 5.89, "hydrostatic_bulk_modulus_GPa": 174, "bulk_modulus_bounds_GPa": [174, 178], "shear_modulus_bounds_GPa": [55.9, 73.0], "universal_anisotropy_index": 1.6, "bulk_over_shear_modulus": 2.73, "young_moduli_along_x_y_z_GPa": [190, 225, 211], "linear_compressibilities_along_x_y_z_per_TPa": [2.68, 1.57, 1.51], "longitudinal_sound_speed_km_per_s": 6.67, "transverse_sound_speed_km_per_s": 3.31, "mean_sound_speed_km_per_s": 3.71, "debye_temperature_K": 505, "minimum_lattice_thermal_conductivity_W_per_m_K": 1.5}, "ground_state": {"method": "r²SCAN", "program": "dft", "energy_above_hull_meV_per_atom": 37, "magnetic_order": "none"}, "run_times": {"this_property": ["r²SCAN relaxation in a fixed cell for the elastic constants, 9 runs (20 atoms, 90 k-points): from 12 s to 23 s (both of those: 5 steps) on 16 vCPUs (AMD EPYC), summing to 2.6 min."]}}